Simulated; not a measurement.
{"formula": "SiC", "crystal": "4H-SiC", "space_group": "P6_3mc", "property": "how much a point defect lowers the lattice thermal conductivity", "of": {"defect": "Ba on C's site", "site": "2b (0.3333, 0.6667, 0.4381)", "charge": 2, "unpaired_electrons": 2, "guest's_distance_from_that_site_in_r²SCAN_Å": 0.03, "masses_amu": {"Ba": 137.3, "C": 12.0}, "1e20_per_cm3_as_percent_of_the_atoms": 0.1}, "series": ["Defects on C's site in 4H-SiC, at a charge of +2, as scatterers of heat", "Ba on C's site in 4H-SiC, at each charge, as a scatterer of heat", "Ba on C's site in different crystals, at a charge of +2, as a scatterer of heat"], "method": {"programs": "VASP 6.6.1 for the forces, phono3py 4.13 for three-phonon scattering and the Boltzmann equation, FourPhonon 1.3 for four-phonon scattering, and our own scripts for the sum over the three lowest branches, isotope scattering (by Tamura's formula), relaxations, force constants and T-matrix", "steps": ["The defect's spin and starting structure were taken from a separate search of ours in VASP, among several structures. By that search's energies in r²SCAN, set against HSE06's band edges, this is its stable charge for Fermi levels from 1.06 to 1.94 eV above the valence-band top, in a gap of 3.14 eV.", "It was relaxed in r²SCAN in supercells of 72 and 256 sites, and from r²SCAN's structure in HSE06 and in PBEsol in 72, each at that method's own lattice constants, in a uniform background charge, with its spin held. Since one k-point can distort a defect in the small supercell, r²SCAN relaxed it there with 3 symmetric ones, and the force that one alone then leaves was taken out of the other two methods' relaxations. Its distances and stretching constants are given for the large supercell in r²SCAN, and for the small one in the other two. ", "In each of those, force constants were calculated for the guest and its first neighbours, and for any far-moved or spin-bearing atoms and their neighbours, by moves of ±0.02 Å, with symmetry used for equivalent atoms. HSE06 and PBEsol take the change from the small supercell to the large one from r²SCAN. Further out, to about 8 Å, the change in the force constants comes from the defect's strain and the pure crystal's third-order constants.", "Each phonon's rate of scattering is the T-matrix's, which holds to all orders for one defect in an endless crystal (after Mingo and others, 2010). It's averaged over the defect's orientations, multiplied by the concentration, and added to the phonon's other rates. A rate that is given for a frequency is a weighted mean over the phonons within about 12% of it, each scaled to it as the fourth power (or within about 20% and as the square, for the pure crystal's). So near a sharp resonance it can be far from the rate at that very frequency. Mass and bonds interfere, so their separate parts don't add up to the whole. A resonance here is a frequency at which one scattering channel's phase shift rises through an odd multiple of π/2, where that channel scatters as strongly as it can. It may be sharp or very broad, and is counted only if the shift goes on by at least 0.1π before it falls back. The shifts are found with the crystal's spectrum smoothed over about 0.2% of its highest frequency, so a resonance that needs a sharper feature of that spectrum, such as a flat band's edge, isn't counted. In 200 tests on coarser grids of frequencies and wavevectors, 96% gave the same result within 3%. In the others the lowest resonance moved by up to 60%, or was found on only one grid.", "The pure crystal was relaxed in each method, at 0 K and with no thermal expansion. HSE06's was relaxed in r²SCAN with the hybrid's change in the forces and stress added, as found in a supercell of 72 atoms.", "Its harmonic force constants come from moving each atom by ±0.02 Å, in r²SCAN in a supercell of 256 atoms. HSE06's and PBEsol's are those, plus the method's own difference from r²SCAN in 72 atoms. Each supercell has one k-point, away from Γ, and a cutoff of 420 eV. The dipoles' long-range part has VASP's Born charges in PBEsol, and the electronic permittivity in r²SCAN from our DFT code. It's multiplied by 1.02 in HSE06 and 0.92 in PBEsol, as fitted to their distant force constants.", "Its third- and fourth-order constants were fitted to the forces in small, randomly shaken supercells, in r²SCAN and in PBEsol. HSE06 has no fit of its own. It takes r²SCAN's, with the third order multiplied by 1.03, the ratio of the two methods' cubic forces in one shaken supercell.", "The conductivity is the lattice's alone, with three-phonon, four-phonon and natural isotope scattering, and is a mean over directions unless one is named. Relaxation times were summed over a mesh of 3,703 wavevectors, except in the three lowest branches, which our own script summed over 6,000 distinct ones that crowd towards Γ. There the three- and four-phonon rates are interpolated, with the three-phonon ones near Γ calculated on meshes two and four times as fine. For longer waves than were calculated, both are taken to fall as the square of the frequency. What the full solution of the Boltzmann equation adds to the relaxation times' result was taken from a mesh of 1,125 wavevectors, and the tunnelling between branches was added."], "known_error": "This method missed our pass mark against measurements at 300 K. For 11 impurities that give few free carriers, r²SCAN's added thermal resistivity is typically off by a factor of 1.6, either way, where the mark was 1.5. The worst three are off by 2.5 to 3, and the conductivity itself typically by 22%. Of 21 pairs of their samples that differ clearly, 15 are in the right order. A twelfth impurity gave no result. It's much worse for dopants that give free carriers. For five in Si, 3C-SiC and GaN, the measured added resistivity is typically four times r²SCAN's, and can be far more, probably because the carriers' own scattering is left out. So these values aren't those of a crystal with that many free carriers. The change in the force constants is cut off beyond the nearest atoms, in every method alike. Against r²SCAN's own forces for a frozen sound wave, on ten dopants, that put the bonds' part of the scattering off by about 10% in the middle of the acoustic band, and by a typical factor of 1.5 (2.7 at worst) at the lowest frequencies tested, either way. Against published calculations of 12 defects, r²SCAN's added resistivity is within 40% for nine. For three shallow dopants it's about two to four times smaller than theirs, which we haven't explained."}, "results": {"r²SCAN": {"mean_conductivity_at_300_K_without_free_carriers_W_per_m_K": {"pure": 412, "1e17 per cm³": 409, "1e18 per cm³": 389, "1e19 per cm³": 299, "1e20 per cm³": 123, "1e21 per cm³": 31.9}, "defects_per_cm3_that_lower_it_by": {"a tenth": 2.2e+18, "half": 3.3e+19}, "with_1e20_defects_per_cm3": {"fall_at_300_K_percent": 70, "added_thermal_resistivity_at_300_K_m_K_per_kW": 5.7, "conductivity_at_300_K_with_part_of_the_scattering_W_per_m_K": {"the change of mass alone": 137, "the change of the bonds alone": 186}, "other_conductivities_W_per_m_K": {"across c, at 300 K": {"pure": 438, "with_defects": 127}, "along c, at 300 K": {"pure": 361, "with_defects": 114}, "at 200 K": {"pure": 898, "with_defects": 167}, "at 400 K": {"pure": 260, "with_defects": 101}, "at 600 K": {"pure": 150, "with_defects": 76.1}, "with boundaries that limit free paths to 20 nm, at 300 K": {"pure": 32.1, "with_defects": 22.9}, "with boundaries that limit free paths to 100 nm, at 300 K": {"pure": 93.8, "with_defects": 47.4}, "with boundaries that limit free paths to 1000 nm, at 300 K": {"pure": 233, "with_defects": 76.2}}, "below_which_half_of_the_heat_is_carried_by_relaxation_times_at_300_K": {"frequency_THz": {"pure": 5.1}, "free_path_nm": {"pure": 700}}, "mean_scattering_rates_of_phonons_at_300_K_per_ns": {"2 THz": {"by_the_defects": 7.4, "by_their_mass_alone": 2.0, "by_their_bonds_alone": 0.36, "in_the_pure_crystal": 1.9}, "3 THz": {"by_the_defects": 790, "by_their_mass_alone": 17, "by_their_bonds_alone": 2.2, "in_the_pure_crystal": 6.6}, "4 THz": {"by_the_defects": 41, "by_their_mass_alone": 160, "by_their_bonds_alone": 9.7, "in_the_pure_crystal": 6.6}, "6 THz": {"by_the_defects": 43, "by_their_mass_alone": 230, "by_their_bonds_alone": 200, "in_the_pure_crystal": 22}, "8 THz": {"by_the_defects": 120, "by_their_mass_alone": 73, "by_their_bonds_alone": 160, "in_the_pure_crystal": 30}, "12 THz": {"by_the_defects": 180, "by_their_mass_alone": 77, "by_their_bonds_alone": 160, "in_the_pure_crystal": 100}}}, "lowest_resonance": {"frequency_THz": 2.8}, "the_guest's_neighbours": [{"to": "4 Si", "distance_Å": 2.75, "stretching_constant_eV_per_Å2": 7.0}], "C's_neighbours_in_the_pure_crystal": [{"to": "3 Si", "distance_Å": 1.88, "stretching_constant_eV_per_Å2": 10.3}, {"to": "1 Si", "distance_Å": 1.89, "stretching_constant_eV_per_Å2": 9.6}], "principal_stiffnesses_against_moving_that_atom_alone_eV_per_Å2": {"Ba": [9.8, 9.8, 10.3], "C in the pure crystal": [25.0, 25.5, 25.5]}}, "HSE06": {"mean_conductivity_at_300_K_without_free_carriers_W_per_m_K": {"pure": 454, "1e17 per cm³": 450, "1e18 per cm³": 427, "1e19 per cm³": 323, "1e20 per cm³": 127, "1e21 per cm³": 32.8}, "defects_per_cm3_that_lower_it_by": {"a tenth": 2e+18, "half": 3e+19}, "with_1e20_defects_per_cm3": {"fall_at_300_K_percent": 72, "added_thermal_resistivity_at_300_K_m_K_per_kW": 5.7, "conductivity_at_300_K_with_part_of_the_scattering_W_per_m_K": {"the change of mass alone": 143, "the change of the bonds alone": 193}, "other_conductivities_W_per_m_K": {"across c, at 300 K": {"pure": 482, "with_defects": 132}, "along c, at 300 K": {"pure": 396, "with_defects": 118}, "at 200 K": {"pure": 973, "with_defects": 171}, "at 400 K": {"pure": 287, "with_defects": 105}, "at 600 K": {"pure": 165, "with_defects": 80.7}, "with boundaries that limit free paths to 20 nm, at 300 K": {"pure": 33.0, "with_defects": 23.5}, "with boundaries that limit free paths to 100 nm, at 300 K": {"pure": 98.2, "with_defects": 48.8}, "with boundaries that limit free paths to 1000 nm, at 300 K": {"pure": 251, "with_defects": 78.7}}, "below_which_half_of_the_heat_is_carried_by_relaxation_times_at_300_K": {"frequency_THz": {"pure": 5.1}, "free_path_nm": {"pure": 820}}, "mean_scattering_rates_of_phonons_at_300_K_per_ns": {"2 THz": {"by_the_defects": 8.1, "by_their_mass_alone": 2.0, "by_their_bonds_alone": 0.38, "in_the_pure_crystal": 1.8}, "3 THz": {"by_the_defects": 660, "by_their_mass_alone": 17, "by_their_bonds_alone": 2.4, "in_the_pure_crystal": 6.0}, "4 THz": {"by_the_defects": 38, "by_their_mass_alone": 160, "by_their_bonds_alone": 11, "in_the_pure_crystal": 5.9}, "6 THz": {"by_the_defects": 44, "by_their_mass_alone": 230, "by_their_bonds_alone": 230, "in_the_pure_crystal": 20}, "8 THz": {"by_the_defects": 130, "by_their_mass_alone": 73, "by_their_bonds_alone": 160, "in_the_pure_crystal": 30}, "12 THz": {"by_the_defects": 190, "by_their_mass_alone": 77, "by_their_bonds_alone": 170, "in_the_pure_crystal": 91}}}, "lowest_resonance": {"frequency_THz": 2.7}, "the_guest's_neighbours": [{"to": "4 Si", "distance_Å": 2.72, "stretching_constant_eV_per_Å2": 7.7}], "C's_neighbours_in_the_pure_crystal": [{"to": "3 Si", "distance_Å": 1.88, "stretching_constant_eV_per_Å2": 10.8}, {"to": "1 Si", "distance_Å": 1.89, "stretching_constant_eV_per_Å2": 10.1}], "principal_stiffnesses_against_moving_that_atom_alone_eV_per_Å2": {"Ba": [9.9, 10.0, 10.5], "C in the pure crystal": [25.8, 26.3, 26.3]}}, "PBEsol": {"mean_conductivity_at_300_K_without_free_carriers_W_per_m_K": {"pure": 415, "1e17 per cm³": 409, "1e18 per cm³": 386, "1e19 per cm³": 291, "1e20 per cm³": 111, "1e21 per cm³": 28.0}, "defects_per_cm3_that_lower_it_by": {"a tenth": 1.7e+18, "half": 2.8e+19}, "with_1e20_defects_per_cm3": {"fall_at_300_K_percent": 73, "added_thermal_resistivity_at_300_K_m_K_per_kW": 6.6, "conductivity_at_300_K_with_part_of_the_scattering_W_per_m_K": {"the change of mass alone": 133, "the change of the bonds alone": 142}, "other_conductivities_W_per_m_K": {"across c, at 300 K": {"pure": 440, "with_defects": 115}, "along c, at 300 K": {"pure": 363, "with_defects": 103}, "at 200 K": {"pure": 888, "with_defects": 145}, "at 400 K": {"pure": 262, "with_defects": 92.5}, "at 600 K": {"pure": 151, "with_defects": 71.4}, "with boundaries that limit free paths to 20 nm, at 300 K": {"pure": 31.6, "with_defects": 22.0}, "with boundaries that limit free paths to 100 nm, at 300 K": {"pure": 92.0, "with_defects": 44.2}, "with boundaries that limit free paths to 1000 nm, at 300 K": {"pure": 230, "with_defects": 70.7}}, "below_which_half_of_the_heat_is_carried_by_relaxation_times_at_300_K": {"frequency_THz": {"pure": 4.9}, "free_path_nm": {"pure": 850}}, "mean_scattering_rates_of_phonons_at_300_K_per_ns": {"2 THz": {"by_their_mass_alone": 2.3, "by_their_bonds_alone": 0.99, "in_the_pure_crystal": 2.2}, "3 THz": {"by_their_mass_alone": 22, "in_the_pure_crystal": 6.0}, "4 THz": {"by_the_defects": 26, "by_their_mass_alone": 240, "in_the_pure_crystal": 5.8}, "6 THz": {"by_their_mass_alone": 170, "in_the_pure_crystal": 23}, "8 THz": {"by_the_defects": 160, "by_their_mass_alone": 67, "by_their_bonds_alone": 160, "in_the_pure_crystal": 35}, "12 THz": {"by_the_defects": 180, "by_their_mass_alone": 85, "by_their_bonds_alone": 170, "in_the_pure_crystal": 100}}}, "lowest_resonance": {"frequency_THz": 2.2}, "the_guest's_neighbours": [{"to": "4 Si", "distance_Å": 2.73, "stretching_constant_eV_per_Å2": 7.3}], "C's_neighbours_in_the_pure_crystal": [{"to": "3 Si", "distance_Å": 1.88, "stretching_constant_eV_per_Å2": 10.4}, {"to": "1 Si", "distance_Å": 1.9, "stretching_constant_eV_per_Å2": 9.7}], "principal_stiffnesses_against_moving_that_atom_alone_eV_per_Å2": {"Ba": [8.4, 8.8, 9.6], "C in the pure crystal": [23.9, 24.5, 24.5]}}}, "structure": {"host": {"cell_in_Å": {"r²SCAN": {"a": 3.076, "c": 10.071}, "HSE06": {"a": 3.069, "c": 10.048}, "PBEsol": {"a": 3.079, "c": 10.08}}, "sites_in_r²SCAN": [["Si", "2a", 0.0, 0.0, 0.0], ["Si", "2b", 0.3333, 0.6667, 0.25], ["C", "2a", 0.0, 0.0, 0.1874], ["C", "2b", 0.3333, 0.6667, 0.4381]], "starting_structure": "a calculated one from the Alexandria database"}, "the_guest's_place_in_r²SCAN_as_fractions_of_the_cell": [0.34, 0.671, 0.435], "nearby_atoms_in_r²SCAN_in_Å_from_the_guest_with_x_along_a_and_y_in_the_plane_of_a_and_b": [["Ba", 0.0, 0.0, 0.0], ["Si", 2.23, 1.28, 0.96], ["Si", -0.01, -0.01, -2.75], ["Si", -2.25, 1.28, 0.95], ["Si", -0.01, -2.59, 0.95], ["C", 1.52, 2.68, 0.01], ["C", -1.54, 2.68, 0.01], ["C", 3.09, -0.04, 0.01], ["C", 1.56, -2.68, 0.01], ["C", 1.56, 0.9, -2.52], ["C", -1.59, 0.9, -2.52], ["C", -3.11, -0.04, 0.01], ["C", -0.01, -1.83, -2.52], ["C", -1.58, -2.68, 0.01], ["C", 1.52, 0.87, 2.59], ["C", -1.54, 0.88, 2.6], ["C", -0.01, -1.78, 2.6]]}, "notes": {"on all the methods": ["These values are for this defect alone, spread at random, with no clusters or precipitates. The higher concentrations may be far more than the crystal can dissolve.", "A charged defect comes with free carriers or with other defects that balance its charge, and their own scattering is left out, as is any heat that carriers conduct. For a shallow dopant, the free carriers can scatter more than the dopant does.", "The charge's pull on the ions is included only within the supercell. In 16 tests in r²SCAN, carrying it on to 11 Å by Coulomb's law typically raised the added resistivity by about 10% (from −4 to +21%), so it's probably a little low here, unless other charges screen that pull. The rates at the lowest frequencies typically rose by half, and at most nearly threefold, while some others fell. In 56 more tests it moved the lowest resonance by over 10% in about a tenth, and at most by a factor of two.", "Scattering by the defect's spin, or by its hopping between equivalent distortions, is left out.", "Spin–orbit coupling is left out.", "In r²SCAN, the added resistivity at 1e20 per cm³ changes by 4.6% without the finest mesh of wavevectors, by relaxation times.", "In the small supercell, one k-point leaves a force of up to 0.17 eV/Å in r²SCAN on the structure that was relaxed with several. So the defect feels its periodic images strongly there, and the other methods' differences from r²SCAN are less sure.", "The pure crystal's own force constants and scattering rates were calculated once beforehand, in 392 core-hours, which the runs below leave out.", "VASP prints its BRMIX warning once in a charged cell's first, rough run, since that starts from neutral atoms' density. That one is harmless."], "on PBEsol": ["Its highest filled level lies only 0.32 eV below the lowest empty one of that spin. The force constants are sensitive to that gap, and phonons may also scatter by exciting the electrons, which is left out.", "Left free, it lost some of the symmetry of r²SCAN's structure in the small supercell, but gained only 8 meV by that. The single k-point lacks that symmetry too and is the likely cause, so it was relaxed again with the symmetry held, and that is the structure used. "]}, "run_times": ["r²SCAN relaxation in VASP, 3 runs (72 to 256 atoms): 587 to 2,246 s each on 32 vCPUs (Intel Xeon).", "r²SCAN relaxation in VASP (72 atoms): 121 s on 16 vCPUs (AMD EPYC).", "r²SCAN force constants in VASP, 3 runs (72 atoms): 623 to 2,046 s each on 16 vCPUs (AMD EPYC, Intel Xeon).", "the change in the force constants, and the supercell's stability, 4 runs: 1 to 2 s each on 4 vCPUs (AMD EPYC).", "r²SCAN force constants in VASP, 11 runs (256 atoms): 3,370 to 7,488 s each on 32 vCPUs (AMD EPYC, Intel Xeon).", "the T-matrix, and the Boltzmann equation in phono3py, 3 runs: 279 to 386 s each on 16 vCPUs (AMD EPYC, Intel Xeon).", "the scattering's phase shifts, for any resonances, 3 runs: 80 to 90 s each on 16 vCPUs (AMD EPYC, Intel Xeon).", "HSE06 relaxation in VASP (72 atoms): 710 s on 16 vCPUs (AMD EPYC).", "HSE06 single point, with the orbitals' phases, in VASP (72 atoms): 297 s on 16 vCPUs (Intel Xeon).", "HSE06 force constants in VASP, 6 runs (72 atoms): 1,270 to 3,007 s each on 16 vCPUs (AMD EPYC, Intel Xeon).", "PBEsol relaxation in VASP, 2 runs (72 atoms): 607 to 705 s each on 16 vCPUs (AMD EPYC, Intel Xeon).", "PBEsol force constants in VASP, 2 runs (72 atoms): 1,172 to 2,602 s each on 16 vCPUs (AMD EPYC, Intel Xeon)."]}